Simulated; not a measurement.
{"formula": "Co2Ni2Pt7", "space_group": "P-1", "property": "electric field gradients and quadrupole couplings", "method": {"name": "r²SCAN", "program": "our DFT code", "known_error": "These runs use our DFT code's usual PAW data, as the ground state did."}, "notes": ["The gradients are for atoms at rest. Vzz is the tensor's principal value of largest size. A coupling is the size of eQVzz/h, for the isotope's tabulated quadrupole moment Q (Stone, IAEA, INDC(NDS)-0833, 2021). A site's number counts its element's sites in the structure's order.", "Spin–orbit coupling is left out, which can move the gradients at and beside Pt. In our tests it moved some heavy elements' by next to nothing, and Bi's in Bi₂Se₃ by over half.", "The gradients are those of the magnetic state, whose order, uneven filling of the orbitals or slight distortion can give a site a gradient or an asymmetry that the structure's symmetry forbids. Where it makes a site's atoms differ, the largest is given. An NQR line leaves out the hyperfine field of that order, which would split it.", "The remaining notes are on the crystal's structure and ground state.", "r²SCAN puts the magnetic metals Cr, Fe and Co too low in energy beside many of their compounds, so one that has been made can seem unstable, most of all where that element is among its competing phases.", "r²SCAN can give a metal moments that are too large, or that the real one lacks, and can choose the wrong order."], "caution": "Some of these results are doubtful; see the notes after them.", "values": {"sites": {"Co": {"Vzz_1e21_V_per_m2": -3.06, "asymmetry": 0.93, "isotope": "59Co", "quadrupole_coupling_size_MHz": 31.0, "highest_NQR_line_MHz": 6.02}, "Ni": {"Vzz_1e21_V_per_m2": 2.91, "asymmetry": 0.35, "isotope": "61Ni", "quadrupole_coupling_size_MHz": 11.4, "highest_NQR_line_MHz": 5.82}, "Pt1": {"Vzz_1e21_V_per_m2": -4.9, "asymmetry": 0.96, "Vzz_axis": "at 55° to its shortest bond (to Ni)"}, "Pt2": {"Vzz_1e21_V_per_m2": 6.48, "asymmetry": 0.21, "Vzz_axis": "at 45° to its shortest bond (to Ni)"}, "Pt3": {"Vzz_1e21_V_per_m2": 3.39, "asymmetry": 0.84, "Vzz_axis": "at 14° to its shortest bond (to Ni)"}, "Pt4": {"Vzz_1e21_V_per_m2": 2.6, "asymmetry": 0.47, "Vzz_axis": "at 33° to its shortest bond (to Co)"}}}, "structure": {"cell": {"a": 4.649, "b": 6.082, "c": 6.085, "alpha": 107.71, "beta": 105.15, "gamma": 98.59}, "sites": [["Co", "2i", 0.36, 0.2772, 0.4567], ["Ni", "2i", 0.4559, 0.0914, 0.8199], ["Pt", "1a", 0, 0, 0], ["Pt", "2i", 0.1103, 0.8319, 0.3745], ["Pt", "2i", 0.1952, 0.6482, 0.7286], ["Pt", "2i", 0.2787, 0.4627, 0.1002]], "relaxed_in": "r²SCAN", "starting_structure": "a calculated one from the Alexandria database"}, "ground_state": {"method": "r²SCAN", "program": "our DFT code", "energy_above_hull_meV_per_atom": 29, "magnetic_order": "ferromagnetic"}, "notes_on_the_results": {"notes": ["By Löwdin's projections in our DFT code, Pt1's d orbitals hold 9.03 electrons, and dxy + dx²−y² − (dxz + dyz)/2 − dz² is +0.05, with z along the axis of Vzz; Pt2's d orbitals hold 9.02 electrons, and dxy + dx²−y² − (dxz + dyz)/2 − dz² is −0.10, with z along the axis of Vzz; Pt3's d orbitals hold 9.02 electrons, and dxy + dx²−y² − (dxz + dyz)/2 − dz² is −0.03, with z along the axis of Vzz. These counts move charge from anions to cations, so they compare only between sites with like neighbours, and to about 0.03 electron. A positive imbalance makes Vzz more positive, but uneven p orbitals, which aren't counted, often outweigh it.", "The gradient at Pt1, Pt2, Pt3 and Pt4 is what is left of large parts that cancel.", "The gradient at Ni is less sure than the known error says. In our repeats of gradients over 0.3 × 10²¹ V/m² that passed our other checks, our DFT code's and VASP's sizes differed by over a quarter at 17 of 48 sites of Ni, against 4% of the sites of most other elements.", "At Co and Ni, a coarser mesh of k-points may change the gradient by up to a quarter, or by 0.04 × 10²¹ V/m² where it is small.", "We haven't compared a gradient at Pt1, Pt2, Pt3 and Pt4 with measurement, so the known error doesn't cover it.", "Where the asymmetry is near 1, Vzz's sign and axis say little."]}, "run_times": {"this_property": ["Our DFT code, r²SCAN single point with electric field gradients (11 atoms, 1,386 k-points, spin-polarised): 15 min on 16 vCPUs (Intel Xeon).", "Our DFT code, r²SCAN single point with electric field gradients on a coarser k-mesh as a check (11 atoms, 616 k-points, spin-polarised): 2.3 min on 16 vCPUs (Intel Xeon).", "Our DFT code, r²SCAN single point (11 atoms, 616 k-points, spin-polarised): 3.2 min on 16 vCPUs (AMD EPYC).", "Together these used 5.4 vCPU-hours."]}}